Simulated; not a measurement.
{"film": "Rh", "face": "Rh(111)", "precursor": "Rh(acac)(CO)2", "co_reactants": ["O2"], "abbreviations": {"Hacac": "acetylacetone (enol), C5H8O2", "acac": "acetylacetonate, C5H7O2"}, "about": "A calculated cycle of thermal atomic layer deposition (ALD), in growth on one face of the film itself, so it says nothing of nucleation on another material. Its values are calculated, and use a measurement only where they say so. The precursor and the process may never have been tried, and volatility wasn't calculated. * marks an adsorbed species, (g) a gas and (s) a solid. Formulas show which atoms are joined, and no multiple bonds.", "caveat": "In rev-vdW-DF2's tests of this slab with Cl, CO and an adatom, a finer k-mesh than the energies' moved an energy of adsorption by up to 0.01 eV (0.6%), a wider cell (where the site was the same) by 0.04 eV (2.1%), and more held layers by 0.06 eV (3.0%), where the percentages are of those energies' mean size. The clean slab has no moment in rev-vdW-DF2, but r²SCAN+rVV10 has a magnetic state that is 3 meV an atom lower, which isn't used.", "series": ["Thermal ALD on Rh(111) with O2, in which the metal's precursor changes", "Thermal ALD on Rh(111) from Rh(acac)(CO)2, in which the co-reactant changes", "Thermal ALD from Rh(acac)(CO)2 and O2, in which the film or its face changes"], "conditions": "Rh(acac)(CO)2 at 10 Pa for 2 s, then O2 at 100 Pa for 10 s, each followed by 5 s in vacuum.", "method": {"slab": "The slab was cut from the crystal at rev-vdW-DF2's lattice (a = 3.811 Å), and is 6.6 Å thick, with its lowest 50% of atoms held.", "dft": "Plane-wave PAW DFT in our DFT code. Each adsorbed fragment and each step was calculated alone on a slab about 11 to 14 Å wide. Learned potentials proposed poses and paths, and rev-vdW-DF2 gave the structures and the adsorbates' harmonic vibrations. r²SCAN+rVV10, optB88-vdW and RPBE are single points on those. optB88-vdW is close kin to rev-vdW-DF2, so their agreement shows little. RPBE has no dispersion, and can leave a molecule unbound on those structures, which acts as a false barrier to its landing, so its kinetics means little for bulky precursors.", "network": "The steps were listed by rule: the loss of each ligand, the scissions of small fragments, chosen transfers of H and of ligands, and the ways to volatile products. A step outside that list may be faster. A metal complex or silane that any of our cycles doses is taken only in the pose in which it lands, even where a step makes it on the face. Some have a form that is lower by 0.2 to about 2 eV, so such a step can be far too slow. A larger ligand breaks down only by the one or two routes that a rough search with the learned potential PET-MAD found easiest, and takes H in one order. That choice matters: for one Ru precursor, adding other cycles' carbon fragments cut the growth 7 to 600 times, and the precursor's own deposition thousands of times.", "rates": "Harmonic transition-state theory, on the adsorbates' own modes less a saddle's lowest, with those under 50 cm⁻¹ raised to that, and ideal gases with their full entropy. There's no tunnelling, and equivalent paths count once. Diffusion and a molecule's landing in its adsorbed state are assumed to have no barrier. An atom joins or leaves a solid, with no barrier, as a bare adatom. On a flat face a lone one usually lies well above the solid, so the last ligand may leave more easily at a real step or island. A metal atom can also do so with one of the face's O, as at a kink, and in a further run with one halogen. Either can give etching, which may or may not be real. Where DFT's layers of a compound film's own elements, or of Al or Zn, gather into islands, atoms also pass straight between those and the solids, which can speed etching as well as growth, though a step's values are a lone adatom's. Other atoms first have to leave theirs.", "simulation": "Our own mean-field rate equations, with 15 sites a nm² and nothing fitted to measurements, ran from the clean face for up to 100 cycles. Residues can go on building up for thousands, so even a growth that isn't marked as still changing may later fall, or stop. By-products never return, one with a metal, Si or B but no C or H leaves no faster than its vapour pressure in that functional allows (where it isn't also a reactant, and the calculated solids and 100 Pa of O2 can make it up; RPBE's is often many powers of ten above the others', and can give false etching), and the face keeps its structure. In a cycle, residues stay on top and block the face, and a solid that their chemical potentials favour is only noted. The precursor was also run by itself, on the steps that all its cycles on this face share, and once more with its metal's carbides, nitrides, oxides and phosphides free to grow and one atomic layer of the film within reach. Any carbon of its own can also become graphite, with no barrier, in a third such run, and in no other. In those three its own O, and its N except on a nitride, are crowded as its other fragments are. No other solid has a surface of its own, so the model can miss the growth of an oxide that ends a real window. The cycles ended sooner only where they repeated exactly, or were very slow to integrate. Any others are marked as still changing if their deposit varied by over 5% plus 0.005 atoms a nm² in the last 30, unless they swing. A swing's mean can depend on the time steps. Bare foreign adatoms that are under 1e-20 a site name no solid, unless the face also holds islands of them, or bare carbon chains.", "crowding": "A fragment's binding weakens as in DFT's layers of it, or of one with the same two or more atoms other than H, and steeply beyond the densest, which a small cell can make too sharp for a large ligand. Any other, and NH3, is raised by the layer's spreading pressure times its van der Waals footprint, and if it's volatile by at most its binding. Any attraction in DFT's layers is left out, unless single atoms gather into islands. A gas with a calculated vapour pressure counts as volatile above 1e-4 Pa, a sharp switch that can itself start or stop the growth. Only this cycle's own layers lend their curves, so another cycle on this face may crowd the same fragment differently. A molecule that may lie on top of the layer takes almost no room, so one that evaporates slowly can pile up past a layer. A metal complex's saddle is raised as its reactants are, and any other by the mean of its two sides. There are no hydrogen bonds between unlike species, so NH3 and H2O are hindered too much. In 5678 of our rev-vdW-DF2 calculations of a fragment or a saddle in a layer of another, made after this rule was chosen, the mean rise was 0.52 eV, and 0.80 eV by this rule, whose mean error was 0.50 eV (77% of the rises' mean size). 40% of those layers were of O, CO, Cl or F, and 75% on pure metals. A full layer can jam, since a step's products need their whole size in it, which can give a false lack of growth. Growth can be very sensitive to those sizes: making one residue 7% smaller cut one cycle's a hundredfold, and giving fragments that differ only in H their own sizes, in place of one, moved some onsets by over 200 K, in several functionals alike. The model also assumes that H crowds only H, that bare metal atoms crowd only each other, that a co-reactant's own O, N, halogen, Si, B, Al or Zn species crowd only each other (but for O beside a halide or oxide precursor), and that all the rest crowd each other. In DFT's layers those groups do crowd each other. The assumption stands in for a real layer's defects and for reactions on top of it, so the groups' amounts can add up to more than a real face holds. One further run has a single group. Where a layer was calculated in two cells, and its lone fragment binds more strongly in the wider one than in the narrower, that gain is left out, as is any smaller repulsion."}, "checks_against_measurements": ["This model missed our pass mark against published processes (70% of each outcome right, and temperatures within 50 K, better than guessing their median and 75% in order). So did an earlier version, whose cases guided its changes. It ran at its own doses, on flat faces, and is fitted to no case, but wasn't built blind to any. Growth counted, self-limited or not, at any temperature that the paper tried, unless one foreign solid stayed favoured. The figures are rev-vdW-DF2's. Its new cases are too few for a pass. Of 6 processes that grew the metal, it grew it in 3, but all of those are just old cases with one more dose. In 6 that grew an oxide or a nitride, it grew no metal, but nothing else either. For 7 precursors, its temperatures of decomposition were a mean 219 K from the published ones (42% of the absolute temperature; +162 K with its sign), or 120 K (23%; +40 K) if their carbon can become graphite, against 85 K for guessing their median. Many of the published ones are only upper bounds, and one is disputed. On the old cases, which are no test of the changes, it grew the metal in 19 of the 24 that did (RPBE in 4, and rev-vdW-DF2 in 2 if every adsorbate crowds every other), and wrongly in 3 of the 11 that didn't. It was off by 78 K (16%; +58 K) in 18 lowest reported temperatures of growth, against 47 K for guessing, and by 267 K (50%; +255 K) in 8 of decomposition, or 126 K (24%; +37 K) with graphite, against 86 K. Temperatures outside 50 to 650 °C count as those ends, and without graphite 9 of the 15 precursors didn't decompose below 650 °C. Most of the processes that grew the metal burn the ligands of Ru, Rh or Ir, and none confirms the model's growth from a chloride, or of a silicide or an aluminide.", "Against the tabulated enthalpies of 26 whole reactions of 12 precursors (halides, carbonyls and RuO₄), for each molecule of precursor, the mean absolute error was 1.57 eV (47% of the mean size) in rev-vdW-DF2, 1.59 (47%) in r²SCAN+rVV10, 1.94 (57%) in optB88-vdW and 1.76 (52%) in RPBE. Every one was too far uphill in every method, so the methods' spread doesn't show this error. VASP repeated three of them in all but RPBE, and was a further 0.05 to 0.36 eV uphill (2% to 13% of the error). In rev-vdW-DF2, 93 differences between them of over 0.3 eV (5.1 on average) were 15% off, and 95% had the right sign. So rev-vdW-DF2 missed our pass mark (0.5 eV and 15%). For 3 that burn two precursors' ligands, the mean absolute error was 5.53 eV (8.9% of the mean size) in rev-vdW-DF2, 4.46 (7.1%) in r²SCAN+rVV10, 5.67 (9.1%) in optB88-vdW and 4.88 (7.8%) in RPBE. So rev-vdW-DF2 missed our pass mark (the same).", "Against 15 barriers of small molecules on Ru, Rh, Ir and NiAl, derived from measurements (three are those of functionals that match molecular beams, one of them RPBE), the mean absolute error was 0.41 eV (46% of the mean size) in rev-vdW-DF2, 0.50 (55%) in r²SCAN+rVV10, 0.35 (39%) in optB88-vdW and 0.16 (18%) in RPBE. On average rev-vdW-DF2 put the 7 from the gas 0.56 eV (77%) too low, the 5 splittings on the surface 0.29 eV (31%) too low and the 3 recombinations 0.28 eV (22%) too high. In rev-vdW-DF2, 29 differences between them of over 0.2 eV (0.87 on average) were 58% off, and 86% had the right sign. So rev-vdW-DF2 missed our pass mark (0.2 eV and 25%, with differences under 50% off and 85% right in sign). RPBE met it. Trends between faces are barely tested. No measured case had a halogen, a precursor or a large ligand, or was on Mo or a silicide.", "Against 9 binding energies of H, O and small molecules on Ru, Rh and Ir, derived from measurements, the mean absolute error was 0.33 eV (29% of the mean size) in rev-vdW-DF2, 0.49 (43%) in r²SCAN+rVV10, 0.33 (29%) in optB88-vdW and 0.29 (25%) in RPBE. In rev-vdW-DF2, all of them were too strong. RPBE's error is mostly that of NH₃ and two alkanes, which it binds too weakly or not at all. In rev-vdW-DF2, 7 differences between them of over 0.2 eV (0.61 on average) were 25% off, and 100% had the right sign. So rev-vdW-DF2 missed our pass mark (0.2 eV and 25%, with differences under 50% off and 85% right in sign). Trends between faces are barely tested. No measured case had a halogen, a precursor or a large ligand, or was on Mo or a compound."], "this_network": {"fragments": 65, "steps": {"with a saddle": 125, "with an estimated top": 1, "left out for want of a value": 1}, "layers": 11, "left_out": ["CH2* + O* → CH* + OH*"]}, "how_steps_are_given": "Each functional's list is the reaction energy and the barrier (electronic, in eV), and log10 of the rate constant per second at 200, 300 and 400 °C. All are for the bare face, and count from reactants that lie apart, so crowding changes them. A rate is the constant times each reactant's coverage, and a landing's is for one site at its dose's pressure. The bonds and the prefactor are rev-vdW-DF2's, and the prefactor goes with the electronic barrier at 300 °C. The lists of fastest steps rank only scissions, chosen transfers and desorption, and not additions or most other reverse steps, which may be faster.", "cycle": {"simulation": "rev-vdW-DF2's at 200 °C", "outcome": "self-limited growth", "its last cycle's balance for each Rh atom, to two figures, without traces but with side reactions, which an endless supply of gas can make huge": "Rh(acac)(CO)2(g) + 4.6 O2(g) → Rh(s) + 5.1 CO2(g) + 1.9 CO(g) + 2.4 H2(g) + 1.1 H2O(g)", "route": "One closed route along that cycle's net flows, for one unit of Rh. Others run beside it, so its net reaction needn't be the balance.", "net": {"reaction": "Rh(acac)(CO)2(g) + 5 O2(g) → Rh(s) + 7 CO2(g) + 7/2 H2(g)", "electronic energy, and free energy at 200, 300 and 400 °C with each gas at 1 bar, in eV": {"rev-vdW-DF2": [-20.1, -22.98, -23.47, -23.97], "r²SCAN+rVV10": [-19.55, -22.43, -22.92, -23.41], "optB88-vdW": [-20.1, -22.98, -23.47, -23.97], "RPBE": [-19.88, -22.76, -23.25, -23.75]}, "agreement": "The functionals agree on the sign at 300 °C, where they differ by up to 0.55 eV, or 2% of its mean size.", "by_other_methods": {"about": "Enthalpy at 298 K, partly from measurement. The gases and the solid's free atoms are in each method, in Gaussians, with rev-vdW-DF2's vibrations. The atoms condense by their elements' measured enthalpies of sublimation (CRC Handbook, 2000), and a compound forms from its elements in rev-vdW-DF2. It has no spin–orbit coupling, whose lowering of a heavy atom would put deposition further downhill. No rate or simulation uses it. Against the tabulated enthalpies of 12 reductions of gaseous halides and oxides by H₂, the mean absolute error was 0.46 eV (20% of the mean size) in ωB97M-V, 0.55 (23%) in ωB97M(2) and 0.35 (15%) in CCSD(T). So ωB97M-V missed our pass mark (0.5 eV and 15%). On the 26 reactions by which the slabs' methods were checked, the mean absolute error was 0.72 eV (21% of the mean size) in ωB97M-V, 0.85 (25%) in ωB97M(2) and 0.32 (9.4%) in CCSD(T). On the 3 that burn ligands, the mean absolute error was 1.68 eV (2.7% of the mean size) in ωB97M-V, 1.68 (2.7%) in ωB97M(2) and 0.32 (2.1%) in CCSD(T) (on the 1 that gave a value). No scored case had Rh or Ir.", "enthalpy_at_25_°C_eV": {"CCSD(T)": -21.63, "ωB97M-V": -21.59, "ωB97M(2)": -21.29}}}, "doses": [{"dose": "Rh(acac)(CO)2", "sum": "Rh(acac)(CO)2(g) + 4 O* → Rh(s) + 4 CO2(g) + 2 H2(g) + 3 CH*", "steps": [{"step": "Rh(acac)(CO)2(g) → Rh(acac)(CO)2*", "rev-vdW-DF2": [-3.27, 0.0, 3.7, 3.7, 3.6], "r²SCAN+rVV10": [-3.95, 0.0, 3.7, 3.7, 3.6], "optB88-vdW": [-3.27, 0.0, 3.7, 3.7, 3.6], "RPBE": [-0.67, 0.0, 3.7, 3.1, 2.4]}, {"step": "Rh(acac)(CO)2* → Rh(CH3C(O)CHC(CH2)O)(CO)2* + H*", "rev-vdW-DF2": [-0.44, 0.35, 10.5, 10.9, 11.2], "r²SCAN+rVV10": [-0.55, 0.33, 10.7, 11.1, 11.4], "optB88-vdW": [-0.37, 0.43, 9.6, 10.2, 10.6], "RPBE": [-0.31, 0.42, 9.7, 10.3, 10.7], "bonds_at_the_saddle": "C–H 1.41 Å", "log10_prefactor": 14.0}, {"step": "Rh(CH3C(O)CHC(CH2)O)(CO)2* → Rh(CO)2* + CH3C(O)CHC(CH2)O*", "note": "Its top is the highest of several saddles.", "rev-vdW-DF2": [0.36, 1.0, 3.4, 5.2, 6.5], "r²SCAN+rVV10": [0.27, 1.09, 2.4, 4.4, 5.8], "optB88-vdW": [0.47, 1.01, 3.3, 5.2, 6.5], "RPBE": [0.46, 0.9, 4.5, 6.1, 7.3], "bonds_at_the_saddle": "Rh–O 2.11 Å", "log10_prefactor": 14.0}, {"step": "CH3C(O)CHC(CH2)O* → CH2C(O)CHC(CH2)O* + H*", "rev-vdW-DF2": [-0.4, 0.26, 10.7, 10.9, 11.1], "r²SCAN+rVV10": [-0.52, 0.2, 11.3, 11.4, 11.6], "optB88-vdW": [-0.29, 0.39, 9.3, 9.8, 10.2], "RPBE": [-0.12, 0.52, 7.9, 8.7, 9.2], "bonds_at_the_saddle": "C–H 1.44 Å", "log10_prefactor": 13.2}, {"step": "CH2C(O)CHC(CH2)O* → CH2C(O)CHC(CH)O* + H*", "rev-vdW-DF2": [0.54, 1.13, 3.2, 5.1, 6.4], "r²SCAN+rVV10": [0.63, 1.24, 2.0, 4.1, 5.5], "optB88-vdW": [0.62, 1.2, 2.4, 4.4, 5.8], "RPBE": [0.38, 0.99, 4.7, 6.3, 7.4], "bonds_at_the_saddle": "C–H 1.58 Å", "log10_prefactor": 15.0}, {"step": "CH2C(O)CHC(CH)O* → CH2C(O)CHCO* + CH*", "rev-vdW-DF2": [-0.68, 0.52, 7.8, 8.7, 9.4], "r²SCAN+rVV10": [-0.86, 0.52, 7.8, 8.7, 9.4], "optB88-vdW": [-0.59, 0.6, 7.0, 8.1, 8.8], "RPBE": [-0.45, 0.65, 6.4, 7.6, 8.4], "bonds_at_the_saddle": "C–C 1.82 Å", "log10_prefactor": 13.3}, {"step": "CH2C(O)CHCO* → CH2C(CH)O* + CO*", "rev-vdW-DF2": [-0.26, 0.82, 5.4, 6.9, 7.9], "r²SCAN+rVV10": [-0.28, 0.91, 4.4, 6.1, 7.3], "optB88-vdW": [-0.23, 0.81, 5.5, 7.0, 8.0], "RPBE": [-0.44, 0.6, 7.7, 8.8, 9.6], "bonds_at_the_saddle": "C–C 1.83 Å", "log10_prefactor": 14.1}, {"step": "CH2C(CH)O* → CH2C(C)O* + H*", "rev-vdW-DF2": [-0.1, 0.45, 10.3, 10.9, 11.4], "r²SCAN+rVV10": [-0.17, 0.56, 9.1, 10.0, 10.6], "optB88-vdW": [-0.02, 0.47, 10.1, 10.8, 11.3], "RPBE": [-0.04, 0.23, 12.6, 12.9, 13.1], "bonds_at_the_saddle": "C–H 1.55 Å", "log10_prefactor": 14.9}, {"step": "Rh(CO)2* → Rh(CO)* + CO*", "rev-vdW-DF2": [0.16, 0.29, 10.0, 10.6, 11.0], "r²SCAN+rVV10": [0.25, 0.35, 9.4, 10.1, 10.5], "optB88-vdW": [0.13, 0.24, 10.6, 11.0, 11.4], "RPBE": [0.0, 0.12, 11.8, 12.0, 12.2], "bonds_at_the_saddle": "Rh–O 3.14 Å", "log10_prefactor": 13.1}, {"step": "CH2C(C)O* → CH2CO* + C*", "rev-vdW-DF2": [-0.29, 0.55, 8.4, 9.3, 10.0], "r²SCAN+rVV10": [-0.39, 0.65, 7.3, 8.5, 9.3], "optB88-vdW": [-0.27, 0.54, 8.5, 9.4, 10.1], "RPBE": [-0.27, 0.39, 10.1, 10.8, 11.2], "bonds_at_the_saddle": "C–C 1.99 Å", "log10_prefactor": 14.2}, {"step": "CH2CO* → CHCO* + H*", "rev-vdW-DF2": [-0.17, 0.5, 9.6, 10.3, 10.8], "r²SCAN+rVV10": [-0.14, 0.56, 8.9, 9.7, 10.3], "optB88-vdW": [-0.12, 0.55, 9.0, 9.8, 10.4], "RPBE": [-0.26, 0.4, 10.6, 11.2, 11.6], "bonds_at_the_saddle": "C–H 1.54 Å", "log10_prefactor": 14.7}, {"step": "CHCO* → CO* + CH*", "rev-vdW-DF2": [-1.19, 0.24, 11.0, 11.4, 11.7], "r²SCAN+rVV10": [-1.33, 0.2, 11.4, 11.8, 12.0], "optB88-vdW": [-1.13, 0.32, 10.1, 10.7, 11.0], "RPBE": [-1.11, 0.31, 10.2, 10.8, 11.1], "bonds_at_the_saddle": "C–C 1.59 Å", "log10_prefactor": 13.5}, {"step": "Rh(CO)* → Rh* + CO*", "rev-vdW-DF2": [0.14, 0.35, 9.2, 9.9, 10.3], "r²SCAN+rVV10": [0.17, 0.31, 9.6, 10.2, 10.6], "optB88-vdW": [0.18, 0.34, 9.3, 9.9, 10.4], "RPBE": [0.25, 0.42, 8.5, 9.3, 9.8], "bonds_at_the_saddle": "Rh–C 2.54 Å", "log10_prefactor": 12.9}, {"step": "CO* + O* → CO2*", "times": "4", "rev-vdW-DF2": [0.95, 1.43, -2.1, 0.6, 2.5], "r²SCAN+rVV10": [1.12, 1.54, -3.2, -0.3, 1.7], "optB88-vdW": [0.86, 1.39, -1.6, 1.0, 2.9], "RPBE": [0.38, 1.36, -1.2, 1.3, 3.1], "bonds_at_the_saddle": "O–C 1.78 Å", "log10_prefactor": 13.2}, {"step": "CO2* → CO2(g)", "times": "4", "rev-vdW-DF2": [0.17, 0.17, 12.3, 12.4, 12.5], "r²SCAN+rVV10": [0.27, 0.27, 11.3, 11.6, 11.8], "optB88-vdW": [0.23, 0.23, 11.7, 11.9, 12.1], "RPBE": [-0.11, 0.0, 13.0, 13.1, 13.1], "log10_prefactor": 14.0}, {"step": "C* + H* → CH*", "rev-vdW-DF2": [-0.28, 0.74, 5.5, 6.9, 7.8], "r²SCAN+rVV10": [-0.17, 0.82, 4.7, 6.2, 7.3], "optB88-vdW": [-0.35, 0.74, 5.5, 6.9, 7.9], "RPBE": [-0.37, 0.73, 5.6, 7.0, 8.0], "bonds_at_the_saddle": "C–H 1.61 Å", "log10_prefactor": 13.4}, {"step": "2 H* → H2*", "times": "2", "rev-vdW-DF2": [0.57, 0.59, 7.6, 8.9, 9.8], "r²SCAN+rVV10": [0.62, 0.63, 7.1, 8.5, 9.4], "optB88-vdW": [0.53, 0.57, 8.1, 9.3, 10.1], "RPBE": [0.53, 0.55, 8.1, 9.3, 10.1], "bonds_at_the_saddle": "H–H 1.17 Å", "log10_prefactor": 14.1}, {"step": "H2* → H2(g)", "times": "2", "rev-vdW-DF2": [0.47, 0.47, 9.4, 10.2, 10.7], "r²SCAN+rVV10": [0.65, 0.65, 7.4, 8.6, 9.3], "optB88-vdW": [0.39, 0.39, 10.3, 10.9, 11.3], "RPBE": [0.22, 0.22, 12.0, 12.3, 12.6], "log10_prefactor": 14.3}, {"step": "Rh* → Rh(s)", "reaction_energy_eV": {"rev-vdW-DF2": -1.55, "r²SCAN+rVV10": -1.62, "optB88-vdW": -1.47, "RPBE": -1.36}}]}, {"dose": "O2", "sum": "5 O2(g) + 3 CH* → 3 CO2(g) + 3/2 H2(g) + 4 O*", "steps": [{"step": "O2(g) → O2*", "times": "5", "rev-vdW-DF2": [-1.7, 0.0, 5.2, 5.1, 5.1], "r²SCAN+rVV10": [-1.71, 0.0, 5.2, 5.1, 5.1], "optB88-vdW": [-1.73, 0.0, 5.2, 5.1, 5.1], "RPBE": [-0.92, 0.0, 5.2, 5.1, 5.1]}, {"step": "O2* → 2 O*", "times": "5", "rev-vdW-DF2": [-2.72, 0.09, 12.3, 12.4, 12.5], "r²SCAN+rVV10": [-2.93, 0.15, 11.6, 11.9, 12.0], "optB88-vdW": [-2.72, 0.08, 12.4, 12.5, 12.6], "RPBE": [-2.58, 0.11, 12.0, 12.2, 12.3], "bonds_at_the_saddle": "O–O 1.65 Å", "log10_prefactor": 13.2}, {"step": "CH* + O* → HCO*", "times": "3", "rev-vdW-DF2": [0.4, 1.68, -4.6, -1.5, 0.7], "r²SCAN+rVV10": [0.52, 1.84, -6.3, -2.9, -0.4], "optB88-vdW": [0.36, 1.69, -4.6, -1.5, 0.7], "RPBE": [0.28, 1.66, -4.4, -1.3, 0.9], "bonds_at_the_saddle": "C–O 1.81 Å", "log10_prefactor": 13.3}, {"step": "HCO* → CO* + H*", "times": "3", "rev-vdW-DF2": [-1.08, 0.34, 10.3, 10.8, 11.2], "r²SCAN+rVV10": [-1.15, 0.31, 10.7, 11.2, 11.5], "optB88-vdW": [-1.01, 0.39, 9.8, 10.4, 10.9], "RPBE": [-1.15, 0.35, 10.2, 10.8, 11.2], "bonds_at_the_saddle": "C–H 1.19 Å", "log10_prefactor": 13.9}, {"step": "CO* + O* → CO2*", "times": "3", "values": "as above"}, {"step": "CO2* → CO2(g)", "times": "3", "values": "as above"}, {"step": "2 H* → H2*, with no saddle by assumption", "times": "3/2", "note": "Many starts of H2* fell apart as they relaxed on the learned potential PET-MAD, so the simulation lets it split and rejoin with no saddle, beside any path that has one. DFT didn't test that.", "reaction_energy_eV": {"rev-vdW-DF2": 0.57, "r²SCAN+rVV10": 0.62, "optB88-vdW": 0.53, "RPBE": 0.53}}, {"step": "H2* → H2(g)", "times": "3/2", "values": "as above"}]}]}, "competing_reactions": {"fastest_steps_of_each_reactant_and_ligand": {"Rh(acac)(CO)2*": [{"step": "Rh(acac)(CO)2* → Rh(acac)(CO)* + CO*", "rev-vdW-DF2": [-0.12, 0.24, 10.6, 11.0, 11.3], "r²SCAN+rVV10": [-0.1, 0.23, 10.6, 11.1, 11.4], "optB88-vdW": [-0.08, 0.25, 10.5, 10.9, 11.3], "RPBE": [-0.17, 0.24, 10.6, 11.0, 11.3], "bonds_at_the_saddle": "Rh–C 2.66 Å", "log10_prefactor": 13.1}, {"step": "Rh(acac)(CO)2* → Rh(CH3C(O)CHC(CH2)O)(CO)2* + H*", "values": "as above"}, {"step": "Rh(acac)(CO)2* + O* → Rh(CH3C(O)CHC(CH2)O)(CO)2* + OH*", "rev-vdW-DF2": [-0.15, 0.93, 4.0, 5.5, 6.6], "r²SCAN+rVV10": [-0.26, 0.97, 3.5, 5.1, 6.2], "optB88-vdW": [-0.11, 0.93, 3.9, 5.4, 6.5], "RPBE": [-0.01, 0.96, 3.6, 5.2, 6.3], "bonds_at_the_saddle": "C–H 1.48 Å, H–O 1.14 Å", "log10_prefactor": 13.6}, {"step": "Rh(acac)(CO)2* → Rh(acac)(CO)2(g)", "rev-vdW-DF2": [3.27, 3.27, -15.3, -9.2, -5.0], "r²SCAN+rVV10": [3.95, 3.95, -22.5, -15.2, -10.1], "optB88-vdW": [3.27, 3.27, -15.3, -9.3, -5.0], "RPBE": [0.67, 0.67, 12.4, 13.1, 13.1], "log10_prefactor": 19.5}], "O2*": [{"step": "O2* → 2 O*", "values": "as above"}, {"step": "O2* → O2(g)", "rev-vdW-DF2": [1.7, 1.7, -1.0, 2.1, 4.2], "r²SCAN+rVV10": [1.71, 1.71, -1.1, 2.0, 4.1], "optB88-vdW": [1.73, 1.73, -1.3, 1.8, 3.9], "RPBE": [0.92, 0.92, 7.3, 8.9, 10.0], "log10_prefactor": 17.0}], "acac*": [{"step": "acac* → CH3C(O)CHC(CH2)O* + H*", "rev-vdW-DF2": [-0.29, 0.39, 10.5, 11.1, 11.4], "r²SCAN+rVV10": [-0.41, 0.32, 11.2, 11.6, 11.9], "optB88-vdW": [-0.25, 0.46, 9.8, 10.4, 10.9], "RPBE": [-0.26, 0.43, 10.1, 10.7, 11.2], "bonds_at_the_saddle": "C–H 1.42 Å", "log10_prefactor": 14.5}, {"step": "acac* + O* → CH3C(O)CHC(CH2)O* + OH*", "rev-vdW-DF2": [0.0, 1.11, 3.2, 5.0, 6.3], "r²SCAN+rVV10": [-0.12, 1.1, 3.3, 5.1, 6.4], "optB88-vdW": [0.01, 1.17, 2.5, 4.4, 5.8], "RPBE": [0.04, 1.17, 2.6, 4.5, 5.9], "bonds_at_the_saddle": "C–H 1.43 Å, H–O 1.35 Å", "log10_prefactor": 14.8}], "CO*": [{"step": "CO* → CO(g)", "rev-vdW-DF2": [2.1, 2.1, -5.7, -1.9, 0.7], "r²SCAN+rVV10": [2.3, 2.3, -7.8, -3.7, -0.8], "optB88-vdW": [2.0, 2.0, -4.6, -1.0, 1.5], "RPBE": [1.58, 1.58, -0.2, 2.7, 4.6], "log10_prefactor": 16.6}, {"step": "CO* → C* + O*", "rev-vdW-DF2": [0.96, 2.8, -16.9, -11.8, -8.2], "r²SCAN+rVV10": [0.79, 2.83, -17.2, -12.1, -8.4], "optB88-vdW": [1.0, 2.84, -17.4, -12.2, -8.5], "RPBE": [1.24, 3.04, -19.5, -13.9, -10.0], "bonds_at_the_saddle": "C–O 1.86 Å", "log10_prefactor": 12.8}]}, "the_precursor_alone": {"about": "One dose and purge of the precursor on the clean face at 400 °C, in rev-vdW-DF2's simulation.", "gases_given_off_less_taken_up_per_nm2": {"CO(g)": 180, "H2(g)": 93, "C2H2(g)": 57, "Rh(acac)(CO)2(g)": -51, "CH2CO(g)": 30}, "left_on_each_nm2": {"C2*": 4.8, "C*": 1.1, "CHC*": 0.07}, "one_of_its_routes": "Rh(acac)(CO)2(g) → Rh(s) + CH2CO(g) + C2H2(g) + 3 CO(g) + 3/2 H2(g)", "steps": [{"step": "Rh(acac)(CO)2(g) → Rh(acac)(CO)2*", "values": "as above"}, {"step": "Rh(acac)(CO)2* → Rh(CH3C(O)CHC(CH2)O)(CO)2* + H*", "values": "as above"}, {"step": "Rh(CH3C(O)CHC(CH2)O)(CO)2* → Rh(CO)2* + CH3C(O)CHC(CH2)O*", "values": "as above"}, {"step": "CH3C(O)CHC(CH2)O* → CH2C(O)CHC(CH2)O* + H*", "values": "as above"}, {"step": "CH2C(O)CHC(CH2)O* → CH2C(O)CHC(CH)O* + H*", "values": "as above"}, {"step": "CH2C(O)CHC(CH)O* → CH2C(O)CHCO* + CH*", "values": "as above"}, {"step": "CH2C(O)CHCO* → CH2C(CH)O* + CO*", "values": "as above"}, {"step": "CH2C(CH)O* → CH2C(C)O* + H*", "values": "as above"}, {"step": "Rh(CO)2* → Rh(CO)* + CO*", "values": "as above"}, {"step": "CH2C(C)O* → CH2CO* + C*", "values": "as above"}, {"step": "CH2CO* → CH2CO(g)", "rev-vdW-DF2": [1.78, 1.78, -0.5, 2.7, 4.9], "r²SCAN+rVV10": [2.08, 2.08, -3.7, 0.0, 2.6], "optB88-vdW": [1.71, 1.71, 0.2, 3.3, 5.4], "RPBE": [0.81, 0.81, 9.8, 11.2, 12.1], "log10_prefactor": 18.3}, {"step": "Rh(CO)* → Rh* + CO*", "values": "as above"}, {"step": "CO* → CO(g)", "times": "3", "values": "as above"}, {"step": "C* + H* → CH*", "values": "as above"}, {"step": "2 CH* → C2H2*", "rev-vdW-DF2": [0.46, 1.14, 0.6, 2.8, 4.3], "r²SCAN+rVV10": [0.57, 1.21, -0.1, 2.1, 3.7], "optB88-vdW": [0.4, 1.13, 0.7, 2.9, 4.4], "RPBE": [0.4, 1.13, 0.8, 2.9, 4.4], "bonds_at_the_saddle": "C–C 2.31 Å", "log10_prefactor": 12.8}, {"step": "C2H2* → C2H2(g)", "rev-vdW-DF2": [2.86, 2.86, -13.0, -7.8, -4.2], "r²SCAN+rVV10": [3.15, 3.15, -16.1, -10.4, -6.4], "optB88-vdW": [2.71, 2.71, -11.5, -6.6, -3.1], "RPBE": [2.1, 2.1, -5.0, -1.2, 1.5], "log10_prefactor": 17.3}, {"step": "2 H* → H2*", "times": "3/2", "values": "as above"}, {"step": "H2* → H2(g)", "times": "3/2", "values": "as above"}, {"step": "Rh* → Rh(s)", "values": "as above"}]}, "by_thermodynamics": {"about": "Each reactant's most favourable overall reaction by itself or with the film, whatever its rate, among the calculated solids and this network's gases, by rev-vdW-DF2's free energy at 300 °C.", "Rh(acac)(CO)2": {"reaction": "Rh(acac)(CO)2(g) → Rh(s) + 13/4 C(s) + 2 CO2(g) + 7/4 CH4(g)", "electronic energy, and free energy at 200, 300 and 400 °C with each gas at 1 bar, in eV": {"rev-vdW-DF2": [-2.56, -4.16, -4.47, -4.76], "r²SCAN+rVV10": [-2.56, -4.16, -4.46, -4.75], "optB88-vdW": [-2.48, -4.07, -4.38, -4.67], "RPBE": [-2.2, -3.8, -4.1, -4.4]}, "agreement": "The functionals agree on the sign at 300 °C, where they differ by up to 0.37 eV, or 9% of its mean size."}, "O2": {"reaction": "Rh(s) + O2(g) → RhO2(s)", "electronic energy, and free energy at 200, 300 and 400 °C with each gas at 1 bar, in eV": {"rev-vdW-DF2": [-2.83, -1.84, -1.65, -1.45], "r²SCAN+rVV10": [-3.03, -2.04, -1.85, -1.66], "optB88-vdW": [-3.05, -2.07, -1.87, -1.68], "RPBE": [-1.83, -0.85, -0.65, -0.46]}, "agreement": "The functionals agree on the sign at 300 °C, where they differ by up to 1.22 eV, or 81% of its mean size."}}, "decomposition_in_the_gas": {"method": "Single points in Gaussian bases in our DFT code, on PBE0-D3(BJ) structures, for the single steps that a search with the learned potential OrbMol-v2 found likeliest. Saddles have transition-state theory's rates, and bonds that break without one a ceiling, from rejoining at every collision. The rates are for 10 Pa of the vapour in 100 Pa of N2, and are forward ones alone, so less is lost where the products rejoin. Surfaces, chains and routes of several steps aren't counted, and can be far faster. Against 5 measured rates of silanes' and aluminium alkyls' eliminations at high pressure, the rates were off by a mean factor of 18.1 in ωB97M-V, 19.8 in PBE0-D3(BJ) and 86.0 in r²SCAN-D4. As free-energy barriers, in ωB97M-V, 8 differences between them of over 0.2 eV (0.68 on average) were 29% off, and 100% had the right sign. So ωB97M-V missed our pass mark (tenfold, with differences under 50% off and 85% right in sign). No transition metal's rate was checked, nor the slowing at low pressure. These rates aren't in the simulation.", "Rh(acac)(CO)2": {"no_result": "It isn't given here."}, "O2": {"fastest_at_400_°C": "O2 → 2 O", "log10 of a ceiling on the calculated channels' forward rate per second at 200, 300 and 400 °C": {"ωB97M-V": [-48.3, -38.7, -32.0], "PBE0-D3(BJ)": [-49.1, -39.4, -32.5], "r²SCAN-D4": [-51.4, -41.2, -34.1], "ωB97M(2)": [-47.9, -38.4, -31.7], "CCSD(T)": [-45.8, -36.6, -30.2]}}}}, "simulated_growth": {"about": "Simulated every 25 °C. Growth is the metal's atoms a nm² in the last cycle, and counts from 0.15. It's unlimited, as in chemical vapour deposition, if it's over 30 or if a dose of the precursor by itself still deposits over a quarter as much after 200 to 1,900 s of it, on the shared steps, which lack any traps or routes that this cycle's add. That deposit may then still be changing, by tenfold or more. What one reactant deposits otherwise is named at about that share, and etching is a net loss of the metal. Such rates assume an endless supply of gas. Self-limited growth needn't be saturated, since the cycle may clear the residues that stop a reactant by itself. A window is where growth is self-limited, the metal's share of the deposit is within 9 at.% of the film's, the precursor doesn't go on depositing with its residues, and no foreign solid is named. One is named only if it's favoured at the end of every dose (in unlimited growth, of the precursor's), among the elements and the incomplete set of compounds, nearly all binary, that were calculated. The face also has to hold over one atom a nm² of each of its foreign elements, even if only in whole ligands, so a solid may be favoured within a window too. Of several, the one that gains most for each of its atoms is named, though another may be more stable. All four functionals put every checked deposition from a halide, a carbonyl or RuO4 too far uphill, by about half of its enthalpy's mean size, so a lack of growth, or etching, may be false even where they agree.", "doubt": "Its outcome depends on steps whose tops weren't found. The precursor's carbon has no sink in the model's main runs, so any that stays shuts the face, and limits the growth by assumption. A lack of deposition by the precursor alone, or a window's upper end, is therefore no sign that it's stable. In the other limit, if its carbon can also become graphite with no barrier, which may be too easy, the precursor alone first goes on depositing at 150 °C in rev-vdW-DF2. Only bare C atoms and chains become graphite, so any other fragments can jam the face, and delay that by over 100 K. RhO2 leaves as fast as its vapour pressure in the model allows at 350 to 400 °C in RPBE. That rate is an upper bound, and the pressure can be several powers of ten off, so any etching, onset or end of growth there is unsure. Whether rev-vdW-DF2 has a window rests on which adsorbates are assumed to crowd each other.", "rev-vdW-DF2": {"°C": [100, 150, 200, 250, 300, 350, 400], "Rh in a cycle": [1.8, 3.3, 4.5, 4.5, 6.7, 17, 52], "Rh from the precursor alone, with no sink for its carbon": [0.0079, 0, 0.009, 0.26, 1.7, 11, 47], "Rh from the precursor alone, if its residues can form solids, and its carbon graphite, with no barrier": [0.013, 1.1, 26, 460, 4900, 30000, 100000], "still_changing_in_the_last_cycle": "75 °C", "C left in broken ligands by its first dose": [5.2, 6.8, 14, 12, 11, 11, 11], "at_50_°C_where_the_cycles_give_no_growth": {"left_on_each_nm2": {"O*": 9.8, "CH*": 2.3, "RhO(acac)*": 1.1, "CH3C*": 0.55}, "most_limiting_step": "CH* + O* → HCO*, in the dose and purge of O2. Its barrier on the bare face is 1.68 eV. Made ten times faster both ways, it raises the growth a few cycles later from 0.013 to 0.044, the most of 28 tried that pile up no residue. Over the last 20 of 200 more cycles the mean growth is 0.039 with that haste, and 0.013 without."}}, "r²SCAN+rVV10": {"outcomes": {"50 to 100 °C": "no growth of Rh, with solid C favoured", "125 to 200 °C": "self-limited growth, with solid C favoured", "225 to 325 °C": "self-limited growth", "350 to 650 °C": "unlimited growth, with solid C favoured"}, "°C": [100, 150, 200, 250, 300, 350, 400], "Rh in a cycle": [0.12, 1.6, 3.9, 4.8, 4.8, 7.6, 20], "Rh from the precursor alone, with no sink for its carbon": [0, 0.029, 0, 0.042, 0.4, 2.4, 14], "Rh from the precursor alone, if its residues can form solids, and its carbon graphite, with no barrier": [0.0082, 0.077, 3.3, 69, 860, 7000, 40000], "earlier_cycles_that_did_grow_where_the_last_doesn't,_if_ten_or_more": {"100 °C": 12}, "C left in broken ligands by its first dose": [8.6, 6.2, 9.4, 14, 12, 12, 12], "at_100_°C_where_the_cycles_give_no_growth": {"left_on_each_nm2": {"O*": 12, "CH3C*": 4.3, "CH*": 3.0, "H*": 2.1}, "most_limiting_step": "CH3C* + O* → CH3CO*, in the dose and purge of O2. Its barrier on the bare face is 1.79 eV. Made ten times faster both ways, it raises the growth a few cycles later from 0.12 to 0.32, the most of 29 tried that pile up no residue. Over the last 20 of 200 more cycles the mean growth is 0.32 with that haste, and 0.12 without."}}, "optB88-vdW": {"outcomes": {"50 to 75 °C": "no growth of Rh, with solid C favoured", "100 °C": "self-limited growth, with solid C favoured", "125 to 225 °C": "self-limited growth", "250 to 650 °C": "unlimited growth, with solid C favoured"}, "°C": [100, 150, 200, 250, 300, 350, 400], "Rh in a cycle": [2.0, 4.0, 5.3, 6.7, 26, 150, 510], "Rh from the precursor alone, with no sink for its carbon": [0.021, 0, 0.16, 2.5, 22, 140, 510], "Rh from the precursor alone, if its residues can form solids, and its carbon graphite, with no barrier": [0.02, 2.9, 15, 160, 2500, 26000, 120000], "still_changing_in_the_last_cycle": "75 °C", "earlier_cycles_that_did_grow_where_the_last_doesn't,_if_ten_or_more": {"75 °C": 28}, "C left in broken ligands by its first dose": [9.2, 9.7, 15, 12, 11, 10, 10], "at_75_°C_where_the_cycles_give_no_growth": {"left_on_each_nm2": {"O*": 9.8, "CH3C(O)O*": 1.7, "CH*": 1.1, "RhO(acac)*": 0.91}, "most_limiting_step": "None was confirmed. Making CH* + O* → HCO* ten times faster both ways raises the growth a few cycles later from 0.11 to 0.21, the most of 33 tried that pile up no residue, but that gain fades. Over the last 20 of 200 more cycles the mean growth is 0.00029 with that haste, and 0.02 without. No other step was followed so long."}}, "RPBE": {"outcomes": {"50 to 150 °C": "no growth of Rh, with solid C favoured", "175 to 200 °C": "self-limited growth, with solid C favoured", "225 to 400 °C": "self-limited growth", "425 to 650 °C": "etching"}, "°C": [100, 150, 200, 250, 300, 350, 400], "Rh in a cycle": [0, 0.087, 0.68, 1.3, 1.4, 1.6, 0.8], "Rh from the precursor alone, with no sink for its carbon": [0.0064, 0, 0, 0, 0, 0, 0], "Rh from the precursor alone, if its residues can form solids, and its carbon graphite, with no barrier": [0.021, 0.55, 3.9, 23, 150, 210, 120], "C left in broken ligands by its first dose": [1.8, 1.8, 2.5, 3.0, 2.8, 2.6, 2.5], "at_150_°C_where_the_cycles_give_no_growth": {"left_on_each_nm2": {"O*": 8.0, "C*": 2.1, "RhO(acac)*": 0.55, "CH*": 0.3}, "most_limiting_step": "CH* + O* → HCO*, in the dose and purge of O2. Its barrier on the bare face is 1.66 eV. Made ten times faster both ways, it raises the growth a few cycles later from 0.087 to 0.28, the most of 31 tried that pile up no residue. Over the last 20 of 200 more cycles the mean growth is 0.28 with that haste, and 0.087 without."}}, "rev-vdW-DF2, if every adsorbate crowds every other": {"50 to 225 °C": "no growth of Rh, with solid C favoured", "250 to 425 °C": "no growth of Rh, with solid RhO2 favoured", "450 to 650 °C": "unlimited growth, with solid C favoured"}}, "one_simulated_cycle": {"about": "Cycle 3 of rev-vdW-DF2's simulation at 200 °C, on each nm². Only the largest amounts are given.", "doses": [{"dose": "Rh(acac)(CO)2", "gases_given_off_less_taken_up": {"CO2(g)": 9.1, "CO(g)": 8.3, "H2(g)": 8.0, "Rh(acac)(CO)2(g)": -4.5, "H2O(g)": 0.25, "CH2CO(g)": 0.11, "C2H2(g)": 0.0097}, "left_after_its_purge": {"CH3C*": 3.7, "O*": 2.4, "CHC*": 1.9, "CH*": 1.5, "CCO*": 0.48, "CH2C*": 0.063}}, {"dose": "O2", "gases_given_off_less_taken_up": {"O2(g)": -20, "CO2(g)": 14, "H2O(g)": 4.7, "H2(g)": 2.6}, "left_after_its_purge": {"O*": 12}}]}, "simulated_window_up_to_400_°C": {"rev-vdW-DF2": "125 to 275 °C", "r²SCAN+rVV10": "225 to 325 °C", "optB88-vdW": "125 to 225 °C", "RPBE": "225 to 400 °C", "agreement": "All have one, and share 225 °C.", "rev-vdW-DF2, if every adsorbate crowds every other": "none", "rev-vdW-DF2, if the steps whose tops weren't found have no barrier": "150 to 275 °C", "what the precursor's own deposition leaves of each window if its carbon can also become graphite with no barrier": {"rev-vdW-DF2": "125 °C", "r²SCAN+rVV10": "none", "optB88-vdW": "125 °C", "RPBE": "none"}, "caveat": "Within rev-vdW-DF2's window, a long dose of the precursor by itself favours solid C. It might go on decomposing on that solid, which the model can't show, so a real window may end far lower.", "solids_within_a_cycle": "At 200 °C rev-vdW-DF2 favours solid C after Rh(acac)(CO)2, by 1.11 eV an atom; and RhO2 after O2, by 0.37 eV an atom. The model keeps such atoms on top, for another dose to remove, so a real film may be less pure, or that solid.", "self-limited growth, without the window's other conditions": {"rev-vdW-DF2": "75 to 275 °C", "r²SCAN+rVV10": "125 to 325 °C", "optB88-vdW": "100 to 225 °C", "RPBE": "175 to 400 °C"}}}